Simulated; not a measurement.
{"formula": "La2ScPd4Al3", "space_group": "P-4m2", "property": "plasma frequency and Fermi velocity", "method": {"name": "r²SCAN", "program": "The DFT code and BoltzTraP2 26.3.1", "known_error": "In our tests on 28 metals, its plasma frequencies missed the measured ones by 13% in the median and were mostly too high, most of all in the magnets Fe and FeSn, at 1.7 and 2.6 times the measured."}, "notes": ["BoltzTraP2 interpolated the bands from 654 irreducible k-points. The sums over the Fermi surface are at 300 K, without spin–orbit coupling. The plasma frequency is Drude's, unscreened. All electrons are taken to have one mean free path λ, which isn't calculated. Correlations that make electrons heavier are left out."], "values": {"plasma_frequency_eV": 3.52, "rms_fermi_velocity_1e5_m_per_s": 3.86, "resistivity_times_mean_free_path_1e-16_ohm_m2": 16.1, "lowest_plasma_frequency_eV": 2.05, "highest_plasma_frequency_eV": 4.06, "resistivity_times_mean_free_path_along_best_axis_1e-16_ohm_m2": 12.1, "resistivity_times_mean_free_path_along_worst_axis_1e-16_ohm_m2": 46.6}, "structure": {"cell": {"a": 4.398, "c": 10.587}, "sites": [["La", "2g", 0, 0.5, 0.2627], ["Sc", "1a", 0, 0, 0], ["Pd", "1c", 0.5, 0.5, 0.5], ["Pd", "1d", 0, 0, 0.5], ["Pd", "2g", 0, 0.5, 0.8559], ["Al", "1b", 0.5, 0.5, 0], ["Al", "2g", 0, 0.5, 0.6161]], "relaxed_in": "r²SCAN", "starting_structure": "a calculated one from the Alexandria database"}, "ground_state": {"method": "r²SCAN", "program": "dft", "energy_above_hull_meV_per_atom": 31, "magnetic_order": "none"}, "notes_on_the_results": {"notes": ["The plasma frequency is 4.06 eV in the ab plane and 2.05 along c, with a root mean square of 3.52. On their own k-mesh, these sums have 0.65 states per eV and atom at the Fermi level.", "The resistivity times λ is 12.1 × 10⁻¹⁶ Ω m² in the ab plane and 46.6 along c, with a harmonic mean of 16.1."]}, "run_times": {"this_property": ["r²SCAN single point with band energies (10 atoms, 256 k-points, bands at 50 k-points): 22 s on 4 vCPUs (AMD EPYC).", "r²SCAN single point with band energies, 6 runs (10 atoms, 256 k-points): from 14 s (bands at 105 k-points) to 30 s (bands at 654 k-points) on 16 vCPUs (AMD EPYC), summing to 2.1 min.", "BoltzTraP2, band interpolation and Boltzmann transport, 4 runs (10 atoms, 9 bands): from 4 s (50 irreducible k-points) to 9 s (654 irreducible k-points) on 4 vCPUs (AMD EPYC), summing to 23 s.", "Together these used 37 vCPU-minutes."]}}